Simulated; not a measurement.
{"formula": "Y6BiO12", "space_group": "R-3", "property": "a calculation that gave no result", "of": {"calculation": "the phonons' Boltzmann equation", "settings": {"functional": "r2SCAN", "temperature": 300, "grain": 100}}, "method": {"name": "the phonons' Boltzmann equation, for the crystal as relaxed in r²SCAN", "program": "dft"}, "notes": ["The remaining notes are on the crystal's structure and ground state.", "Without a U, r²SCAN can turn an insulating oxide or halide with moments into a metal.", "r²SCAN can give a metal moments that are too large, or that the real one lacks, and can choose the wrong order."], "structure": {"cell": {"a": 9.909, "c": 9.34}, "sites": [["Y", "18f", 0.0461, 0.2571, 0.6486], ["Bi", "3a", 0, 0, 0], ["O", "18f", 0.0349, 0.2214, 0.3993], ["O", "18f", 0.0416, 0.2018, 0.8885]], "relaxed_in": "r²SCAN", "starting_structure": "a calculated one from the Alexandria database"}, "ground_state": {"method": "r²SCAN", "program": "dft", "energy_above_hull_meV_per_atom": 19, "magnetic_order": "ferromagnetic"}, "notes_on_the_results": {"notes": ["The conductivity isn't settled, since in 2 of the first 2 pairs of displaced supercells the electrons settled with other magnetic moments than the crystal's at rest. The supercells have other k-points and another smearing than the ground state, which can change a metal's moments too.", "The remaining notes are on the crystal's structure and ground state.", "The ground state's Fermi level lies less than 0.1 eV below a gap of about 2.5 eV, with 1 hole between them for every 19 atoms."]}, "run_times": {"this_calculation": ["Drawing of randomly displaced supercells: 2 s on 4 vCPUs (AMD EPYC).", "r²SCAN single point, 4 runs (spin-polarised): from 44 s (57 atoms, 3×3×3 k-mesh) to 1.7 min (95 atoms, 12 k-points) on 16 vCPUs (AMD EPYC), summing to 4.5 min.", "Together these used 72 vCPU-minutes."]}}